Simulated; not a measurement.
{"formula": "ZrCuAl2", "space_group": "P4/mmm", "property": "orbital make-up of the electronic states", "method": {"name": "r²SCAN, with Löwdin's projections of the states", "program": "our DFT code", "known_error": "In our tests on 61 crystals, our DFT code and VASP agreed within 0.05 eV on a centre and 1 point on a share nine times in ten, but another choice of orbitals often changes a share by 10 to 60% of itself, and typically moves a centre by 0.1 eV, or by 0.3 for an early metal's d and 0.7 for a metal's p."}, "notes": ["Our DFT code projects the states on free atoms' orbitals, made orthogonal by Löwdin's method, and our own script averages over energy, so counts and shares are approximate.", "A shell's centre is the mean energy of the middle 80% of its filled states, over all its element's atoms, and its marks are the means around their 10% and 90% points. Its count includes its share of the bonds, so a formally empty shell has one too.", "Energies are from the Fermi level, and states are counted down to −12 eV, or −17 for Zr 4d and Al 3p. A shell may have gaps between its marks, so its centre is a mean and needn't be a level. Weight in a distant band can pull a mark far out, and the centre too.", "Densities of states are of both spins, and are converged to about 5%, except beside narrow peaks and in dips. Those at the Fermi level are averaged over about 0.1 eV, so beside a steep edge they take in its tail.", "The rest of the states lies in shells that aren't named, such as most elements' outer s, or in no orbital, as between the atoms. Most metals' empty p shells aren't projected on, so their neighbours' counts and shares take in part of that weight."], "structure": {"cell": {"a": 4.044, "c": 3.966}, "sites": [["Zr", "1a", 0, 0, 0], ["Cu", "1c", 0.5, 0.5, 0], ["Al", "2e", 0, 0.5, 0.5]], "relaxed_in": "r²SCAN", "starting_structure": "a calculated one from the Alexandria database"}, "values": {"filled_shells": {"Zr 4d": {"electrons_per_atom": 3.5, "centre_eV": -2.08, "lower_mark_eV": -5.1, "upper_mark_eV": -0.4}, "Cu 3d": {"electrons_per_atom": 9.7, "centre_eV": -3.06, "lower_mark_eV": -3.8, "upper_mark_eV": -2.0}, "Al 3p": {"electrons_per_atom": 2.2, "centre_eV": -3.09, "lower_mark_eV": -6.7, "upper_mark_eV": -0.8}}, "states_at_the_fermi_level_per_eV_per_atom": 0.36, "mean_states_per_eV_per_atom_in_ranges_from_the_fermi_level": {"−1.5 to 0 eV": 0.6, "−0.3 to 0 eV": 0.41, "0 to 0.3 eV": 0.34, "0 to 1.5 eV": 0.28}, "shares_at_the_fermi_level_percent": {"Zr 4d": 57, "Al 3p": 25, "Cu 3d": 9, "the rest": 9}, "states_at_the_fermi_level_per_eV_per_atom_of_its_element": {"Zr 4d": 0.81, "Cu 3d": 0.13, "Al 3p": 0.18}}, "ground_state": {"method": "r²SCAN", "program": "our DFT code", "energy_above_hull_meV_per_atom": 77, "magnetic_order": "none"}, "notes_on_the_results": {"notes": ["Within 1.5 eV of the Fermi level the density of states, per eV and atom and averaged over about 0.1 eV, is highest (0.90) at −1.15 eV. Within 1.5 eV of the Fermi level it is lowest (0.17) at +1.10 eV.", "The remaining notes are on the crystal's structure and ground state.", "The crystal lies 77 meV per atom above another structure of this formula, one from Alexandria in space group R-3m."]}, "run_times": {"this_property": ["Our DFT code, r²SCAN single point with density of states (4 atoms, 9×9×9 k-mesh, 4,352-point k-mesh for the density of states): 18 s on 4 vCPUs (Intel Xeon)."]}}